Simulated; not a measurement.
{"material": "amorphous Ga₂Hf₂O₇ on GaN", "family": "amorphous insulators on GaN and silicon carbide", "design": {"channel": "GaN", "host": "Hf", "guest": "Ga", "share": 0.5, "nitrogen": 0}, "what": "one cell of amorphous Ga₂Hf₂O₇", "formula": "Ga20Hf20O70", "method": "Quenched from the melt with the learned potential PET-MAD, which also gave the vibrations, and relaxed with its cell in r²SCAN (our DFT code). The gap with vibrations is from one snapshot, so its difference from the gap at rest is noisy. A gap is at Γ. It passes over one filled level for every 20 anions, and up to as many empty ones that are spread over fewer than ten atoms. The optical permittivity is from r²SCAN in VASP.", "check_against_measurements": {"summary": "Barriers for holes were compared with 18 photoemission values from three groups, mostly of simple oxides on GaN. A change of insulator within one group's values was 0.63 eV off, against 1.03 eV for predicting no change, but among the metal oxides alone it was hardly better than predicting no change. Barriers for electrons failed the same check (1.6 eV off, no better than no change), and oxynitrides, the interface's own dipole and the other properties are unchecked.", "properties": {"barrier for holes": {"bar": "missed, with an error in a change of 0.63 eV, where 0.5 was allowed and predicting no change gives 1.03", "least_change_taken_as_resolved": "0.65 eV"}}, "failed": {"barrier for electrons": "an error in a change of 1.63 eV, against a bar of 0.50 and 1.60 for predicting no change"}}, "known_limit": "Against 12 measured cases on GaN and SiC, ten of this method's conduction edges were within about 0.8 eV, as often high as low. MgO's was about 3 eV too low, and that of an oxide of Al and Ti 1.5 eV too high. So a change in the barrier for electrons between insulators was no better than predicting none.", "caveats": ["By our own rule, a cell is partly crystallised if its cations' strongest Bragg peak is over half a perfect crystal's. Glassy ones have 0.15 to 0.4 of it, and some lie between.", "The hybrid's gaps of these glasses can miss those of real films by about 2 eV either way. Silica's is 9.9 eV against a measured 8.9 (Afanas'ev and Stesmans, 2000), and MgO's barriers on GaN are 2.3 eV for holes and 0.1 for electrons, against a measured 1.2 and 2.8 (Supardan and colleagues, 2019)."], "quench_ps": 15.3, "partly_crystallised": false, "density_g_cm3": 7.116, "optical_permittivity_zz": 3.751, "gap_ev": {"r2scan": 4.0, "hse06": 5.095, "dielectric_dependent_pbe0": 6.001, "dielectric_dependent_pbe0_with_vibrations": 5.839}, "cations": {"Ga": {"anions_around": 4.55, "median_bond_angstrom": 1.882}, "Hf": {"anions_around": 6.4, "median_bond_angstrom": 2.108}}, "largest_force_left_ev_angstrom": 0.041, "structure_from_learned_potential": {"lattice_angstrom": [[11.253, 0.0, 0.0], [0.0, 11.253, 0.0], [0.0, 0.0, 11.253]], "sites_fractional": [["Ga", 0.6827, 0.1271, 0.8673], ["O", 0.4868, 0.7454, 0.0314], ["O", 0.5137, 0.0143, 0.3334], ["Hf", 0.781, 0.7346, 0.1852], ["O", 0.4759, 0.5111, 0.9626], ["Hf", 0.2476, 0.721, 0.5794], ["O", 0.8775, 0.6413, 0.4695], ["O", 0.9356, 0.4224, 0.5868], ["Hf", 0.85, 0.4827, 0.0747], ["O", 0.2532, 0.6537, 0.0254], ["O", 0.8617, 0.3722, 0.925], ["O", 0.2106, 0.0075, 0.0931], ["O", 0.0576, 0.05, 0.8089], ["Hf", 0.8403, 0.477, 0.7708], ["O", 0.3566, 0.6469, 0.7538], ["Ga", 0.7806, 0.7316, 0.8694], ["O", 0.476, 0.5492, 0.2291], ["Hf", 0.1652, 0.1704, 0.7593], ["O", 0.1737, 0.848, 0.8925], ["O", 0.3889, 0.8473, 0.6539], ["Hf", 0.2942, 0.8339, 0.0465], ["O", 0.5612, 0.9872, 0.5901], ["O", 0.4542, 0.3863, 0.7297], ["Hf", 0.4186, 0.3406, 0.9039], ["O", 0.132, 0.8095, 0.142], ["Ga", 0.5988, 0.2987, 0.7042], ["O", 0.6996, 0.5712, 0.1287], ["Ga", 0.2792, 0.9099, 0.7789], ["O", 0.2604, 0.4256, 0.2745], ["Hf", 0.6454, 0.8989, 0.3854], ["O", 0.3028, 0.0176, 0.463], ["O", 0.1782, 0.8002, 0.4329], ["Hf", 0.2512, 0.1804, 0.0679], ["Ga", 0.5763, 0.3517, 0.4346], ["Hf", 0.7875, 0.9907, 0.076], ["O", 0.9159, 0.054, 0.2041], ["Ga", 0.4009, 0.0069, 0.587], ["Ga", 0.2757, 0.4829, 0.4303], ["O", 0.5102, 0.8024, 0.4557], ["O", 0.099, 0.5889, 0.2868], ["O", 0.6542, 0.5043, 0.4274], ["O", 0.9577, 0.933, 0.0275], ["Ga", 0.339, 0.5904, 0.9018], ["O", 0.9679, 0.8729, 0.4979], ["O", 0.0875, 0.1319, 0.5737], ["Hf", 0.0684, 0.3823, 0.2639], ["Ga", 0.0455, 0.286, 0.5315], ["O", 0.7193, 0.9061, 0.2195], ["O", 0.0692, 0.66, 0.5906], ["O", 0.1343, 0.9981, 0.3149], ["Ga", 0.4072, 0.3993, 0.2162], ["Ga", 0.9293, 0.2388, 0.9953], ["O", 0.1706, 0.8767, 0.648], ["Ga", 0.4151, 0.5176, 0.6455], ["O", 0.9304, 0.7908, 0.2657], ["O", 0.3078, 0.0657, 0.7097], ["Ga", 0.0884, 0.4955, 0.6457], ["O", 0.748, 0.0602, 0.4246], ["O", 0.5746, 0.2506, 0.8693], ["O", 0.9052, 0.8228, 0.7938], ["O", 0.3365, 0.6423, 0.435], ["Hf", 0.8281, 0.1823, 0.295], ["Hf", 0.0948, 0.6416, 0.1216], ["O", 0.1377, 0.2453, 0.1783], ["O", 0.027, 0.5098, 0.8019], ["O", 0.9697, 0.2672, 0.3787], ["O", 0.5108, 0.2951, 0.2927], ["O", 0.6312, 0.7928, 0.8073], ["Hf", 0.8271, 0.4649, 0.4357], ["Ga", 0.0523, 0.9559, 0.1718], ["O", 0.6323, 0.0028, 0.9617], ["O", 0.712, 0.4062, 0.6819], ["O", 0.4365, 0.445, 0.4759], ["O", 0.1256, 0.4057, 0.4438], ["O", 0.56, 0.2346, 0.5529], ["Hf", 0.0237, 0.7178, 0.3929], ["O", 0.74, 0.3029, 0.4002], ["Ga", 0.5417, 0.6002, 0.086], ["Ga", 0.1045, 0.4178, 0.9137], ["O", 0.0559, 0.4643, 0.0692], ["Ga", 0.0207, 0.9094, 0.8779], ["O", 0.0834, 0.2525, 0.9336], ["Ga", 0.541, 0.1433, 0.2335], ["O", 0.2621, 0.4434, 0.8853], ["O", 0.299, 0.2043, 0.8921], ["O", 0.8245, 0.1245, 0.9515], ["O", 0.3798, 0.3191, 0.0779], ["Hf", 0.8821, 0.7634, 0.6142], ["O", 0.7261, 0.8309, 0.5551], ["O", 0.2492, 0.5257, 0.6011], ["Hf", 0.566, 0.7916, 0.6366], ["O", 0.9214, 0.6478, 0.0861], ["O", 0.6584, 0.7203, 0.3171], ["O", 0.3882, 0.1163, 0.174], ["O", 0.7501, 0.8096, 0.019], ["Hf", 0.1193, 0.9713, 0.4979], ["O", 0.5328, 0.6244, 0.5946], ["O", 0.8941, 0.4811, 0.2727], ["Ga", 0.5508, 0.862, 0.9346], ["O", 0.7148, 0.1521, 0.7101], ["O", 0.7998, 0.6385, 0.7066], ["Ga", 0.6701, 0.1091, 0.5594], ["O", 0.3621, 0.8446, 0.2094], ["O", 0.6925, 0.1405, 0.175], ["O", 0.1248, 0.3273, 0.6821], ["Hf", 0.5185, 0.627, 0.4014], ["O", 0.787, 0.5735, 0.9164], ["O", 0.8934, 0.2994, 0.1465], ["Hf", 0.3201, 0.9897, 0.2837], ["O", 0.3926, 0.9102, 0.9067]]}, "structure_after_r2scan": {"lattice_angstrom": [[10.952, 0.094, -0.153], [0.094, 11.663, 0.109], [-0.153, 0.109, 11.119]], "sites_fractional": [["Ga", 0.6782, 0.1266, 0.8652], ["O", 0.4872, 0.741, 0.0323], ["O", 0.5113, 0.0227, 0.3405], ["Hf", 0.7806, 0.7411, 0.186], ["O", 0.4776, 0.5064, 0.9621], ["Hf", 0.2456, 0.719, 0.5897], ["O", 0.8746, 0.6524, 0.4496], ["O", 0.9291, 0.451, 0.5861], ["Hf", 0.856, 0.4909, 0.0801], ["O", 0.2618, 0.645, 0.0295], ["O", 0.8544, 0.3837, 0.9271], ["O", 0.21, 0.9953, 0.0991], ["O", 0.0719, 0.0456, 0.8258], ["Hf", 0.836, 0.4901, 0.7694], ["O", 0.3418, 0.6369, 0.7452], ["Ga", 0.7825, 0.7388, 0.8713], ["O", 0.471, 0.5464, 0.2256], ["Hf", 0.1659, 0.1646, 0.7582], ["O", 0.1766, 0.8378, 0.899], ["O", 0.3954, 0.8424, 0.6627], ["Hf", 0.2983, 0.8213, 0.0544], ["O", 0.5679, 0.9858, 0.5913], ["O", 0.448, 0.3873, 0.7234], ["Hf", 0.4179, 0.341, 0.9019], ["O", 0.1374, 0.7876, 0.154], ["Ga", 0.598, 0.3005, 0.701], ["O", 0.7037, 0.5783, 0.1316], ["Ga", 0.2814, 0.9074, 0.7869], ["O", 0.2412, 0.4587, 0.2353], ["Hf", 0.6425, 0.9008, 0.3871], ["O", 0.3029, 0.0133, 0.4649], ["O", 0.1814, 0.8067, 0.4414], ["Hf", 0.2518, 0.1638, 0.0579], ["Ga", 0.576, 0.3598, 0.4263], ["Hf", 0.7853, 0.9972, 0.0816], ["O", 0.9132, 0.0593, 0.2032], ["Ga", 0.4035, 0.9958, 0.5931], ["Ga", 0.2551, 0.5052, 0.4076], ["O", 0.5081, 0.8045, 0.4566], ["O", 0.1112, 0.6006, 0.328], ["O", 0.6508, 0.5098, 0.4233], ["O", 0.954, 0.9281, 0.03], ["Ga", 0.3342, 0.584, 0.8975], ["O", 0.9638, 0.8775, 0.5018], ["O", 0.0975, 0.1229, 0.5805], ["Hf", 0.0667, 0.356, 0.2525], ["Ga", 0.077, 0.2691, 0.5176], ["O", 0.7096, 0.9098, 0.2178], ["O", 0.0616, 0.6702, 0.5995], ["O", 0.1294, 0.9891, 0.3169], ["Ga", 0.3962, 0.4032, 0.2053], ["Ga", 0.9195, 0.2469, 0.9922], ["O", 0.1693, 0.8726, 0.6571], ["Ga", 0.4096, 0.5107, 0.6271], ["O", 0.9291, 0.8214, 0.2596], ["O", 0.3106, 0.0566, 0.7152], ["Ga", 0.0863, 0.4883, 0.6474], ["O", 0.7461, 0.0672, 0.425], ["O", 0.5738, 0.2515, 0.8684], ["O", 0.9075, 0.8242, 0.7949], ["O", 0.3333, 0.6489, 0.4353], ["Hf", 0.8247, 0.1813, 0.2997], ["Hf", 0.1214, 0.6184, 0.1485], ["O", 0.1489, 0.23, 0.1758], ["O", 0.0272, 0.5054, 0.801], ["O", 0.9808, 0.2464, 0.3795], ["O", 0.4996, 0.2983, 0.2892], ["O", 0.6273, 0.7946, 0.8112], ["Hf", 0.8294, 0.4794, 0.431], ["Ga", 0.0452, 0.9382, 0.1783], ["O", 0.6316, 0.0041, 0.9576], ["O", 0.7061, 0.4118, 0.6898], ["O", 0.4288, 0.4533, 0.4603], ["O", 0.1541, 0.3732, 0.42], ["O", 0.5604, 0.2435, 0.5458], ["Hf", 0.0215, 0.7381, 0.3891], ["O", 0.7446, 0.3152, 0.3915], ["Ga", 0.5407, 0.598, 0.0849], ["Ga", 0.1019, 0.4129, 0.9177], ["O", 0.0567, 0.462, 0.0709], ["Ga", 0.0242, 0.9065, 0.8841], ["O", 0.078, 0.2546, 0.9296], ["Ga", 0.5357, 0.1493, 0.2382], ["O", 0.2587, 0.4424, 0.8806], ["O", 0.3022, 0.2056, 0.8847], ["O", 0.8231, 0.129, 0.9543], ["O", 0.373, 0.3117, 0.0746], ["Hf", 0.8914, 0.7611, 0.6181], ["O", 0.7293, 0.8301, 0.5501], ["O", 0.2349, 0.5247, 0.5837], ["Hf", 0.574, 0.7805, 0.6345], ["O", 0.9364, 0.6436, 0.1209], ["O", 0.6524, 0.7266, 0.3121], ["O", 0.3901, 0.1079, 0.167], ["O", 0.7436, 0.8119, 0.0197], ["Hf", 0.1205, 0.9674, 0.5022], ["O", 0.5289, 0.6221, 0.5925], ["O", 0.9103, 0.4705, 0.2745], ["Ga", 0.5565, 0.8616, 0.9429], ["O", 0.7125, 0.1575, 0.7086], ["O", 0.7858, 0.6489, 0.7035], ["Ga", 0.6629, 0.1122, 0.5577], ["O", 0.3737, 0.845, 0.2177], ["O", 0.6868, 0.1453, 0.1746], ["O", 0.1202, 0.3214, 0.6715], ["Hf", 0.5137, 0.6325, 0.3957], ["O", 0.8085, 0.589, 0.9212], ["O", 0.8979, 0.2993, 0.1478], ["Hf", 0.3202, 0.9861, 0.2827], ["O", 0.3932, 0.912, 0.9204]]}, "run_times": ["r²SCAN and HSE06 on the channel's crystal in our DFT code (4 atoms): 11 s on 16 vCPUs (Intel Xeon).", "melt, quench and vibrations of the glass with PET-MAD, 6 runs (110 atoms): 1,076 to 1,685 s each on 4 vCPUs (Intel Xeon).", "r²SCAN relaxation of the glass in our DFT code, 6 runs (110 atoms): 216 to 539 s each on 16 vCPUs (AMD EPYC).", "levels of the glass in our DFT code, once with HSE06 and twice with dielectric-dependent PBE0, 6 runs (110 atoms): 463 to 854 s each on 16 vCPUs (AMD EPYC, Intel Xeon).", "melt and quench of the insulator on the channel with PET-MAD, 10 runs (287 atoms): 1,019 to 2,301 s each on 16 vCPUs (AMD EPYC).", "r²SCAN relaxation of the stack in our DFT code, 10 runs (377 atoms): 368 to 725 s each on 16 vCPUs (AMD EPYC, Intel Xeon)."]}